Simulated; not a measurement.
{"formula": "Sr2MgCu4Sn3", "space_group": "P-4m2", "property": "relaxed structure and formation energy", "method": {"name": "r²SCAN", "program": "dft", "known_error": "On alloys and other crystals with few anions or none in our tests, it missed measured formation enthalpies by 0.05 eV per atom and volumes by 1.5% on average. Its competing phases and elements may have used any of our builds. Put on one zero, their energies agreed within 0.13 meV per atom in nine of ten, but about one magnetic run in fifty ended in another state."}, "notes": ["A learned potential took the relaxation's first steps, and DFT finished it. No distortion of lower symmetry was looked for, except any that an order of spins or orbitals brings, so the crystal may be unstable against one.", "The values with spin–orbit coupling rest on a further run, with no atom moved. All the others leave it out.", "The hull is built from a list of measured and predicted phases of these elements, in the same method. Most of those were relaxed by a learned potential and then loosely by DFT, which in a few left the potential's cell as it was.", "In our tests the cohesive energies of 22 transition metals missed by 0.4 eV per atom on average, and a compound carries its elements' errors in proportion.", "The states at the Fermi level are averaged over about 0.1 eV.", "A label such as Cu1 counts that element's sites, in the structure's order.", "The formation energy is relative to fcc Sr (ferromagnetic in r²SCAN, unlike the real metal; the moments lower that metal by about 8 meV per Sr atom), hcp Mg, fcc Cu and grey Sn.", "Our list of phases has no other structure of this formula, so none was compared.", "r²SCAN puts grey tin, the reference for Sn, about 0.1 eV per atom too far below white tin, the metal (against the real difference in Mehl et al., arXiv:2010.07168). So a metal's formation energy can be about 0.1 eV too high for each Sn atom, as our fit to measured intermetallics also finds, with a wide scatter. That changes its energy above the hull only where elemental Sn is a competing phase."], "values": {"formation_energy_eV_per_atom": -0.332, "energy_above_hull_meV_per_atom": 56, "cohesive_energy_eV_per_atom": 3.4, "band_gap_eV": 0.0, "states_at_fermi_level_per_eV_per_atom": 0.42, "unenhanced_sommerfeld_coefficient_mJ_per_K2_per_mol_of_atoms": 0.98, "density_g_per_cm3": 6.16, "volume_Å3_per_atom": 21.83, "magnetic_order": "none", "formation_energy_with_spin_orbit_eV_per_atom": -0.332, "band_gap_with_spin_orbit_eV": 0.0, "states_at_fermi_level_with_spin_orbit_per_eV_per_atom": 0.41, "dimensions_of_bonding": 3, "is_polar": false, "nearest_neighbours_Å": {"Cu–Sn": 2.59, "Mg–Cu": 2.66, "Sr–Cu": 3.4}, "neighbours": {"Sr": "8 Cu (4 at 3.40 and 4 at 3.48 Å), 6 Sn (4 at 3.41 and 2 at 3.61 Å) and 2 Mg at 3.61 Å [1 more Sn at 3.90 Å]", "Mg": "4 Cu at 2.66 Å, 4 Sn at 3.19 Å and 4 Sr at 3.61 Å [distorted cuboctahedron]", "Cu1 and Cu2": "4 Sn at 2.63 Å, 4 Cu at 3.19 Å and 4 Sr at 3.40 Å", "Cu3": "3 Sn (1 at 2.59 and 2 at 2.66 Å), 2 Mg at 2.66 Å and 4 Sr at 3.48 Å", "Sn1": "4 Cu at 2.66 Å, 4 Mg at 3.19 Å and 4 Sr at 3.61 Å [distorted cuboctahedron]", "Sn2": "5 Cu (1 at 2.59 and 4 at 2.63 Å) and 4 Sr at 3.41 Å [1 more Sr at 3.90 Å]"}, "lowest_mixture_of_other_formulas": [{"formula": "MgCu4Sn", "space_group": "F-43m", "share_of_atoms": 0.6, "formation_energy_eV_per_atom": -0.118, "structure_is_from": "the Materials Project"}, {"formula": "SrSn", "space_group": "Cmcm", "share_of_atoms": 0.4, "formation_energy_eV_per_atom": -0.795, "structure_is_from": "the Materials Project"}], "energy_above_that_mixture_meV_per_atom": 56}, "structure": {"cell": {"a": 4.512, "c": 10.721}, "sites": [["Sr", "2g", 0, 0.5, 0.2624], ["Mg", "1a", 0, 0, 0], ["Cu", "1c", 0.5, 0.5, 0.5], ["Cu", "1d", 0, 0, 0.5], ["Cu", "2g", 0, 0.5, 0.8678], ["Sn", "1b", 0.5, 0.5, 0], ["Sn", "2g", 0, 0.5, 0.6263]], "relaxed_in": "r²SCAN", "before_relaxation": {"source": "a calculated one from the Alexandria database", "space_group": "P-4m2", "cell": {"a": 4.573, "c": 10.689}, "sites": [["Sr", "2g", 0, 0.5, 0.2626], ["Mg", "1a", 0, 0, 0], ["Cu", "1c", 0.5, 0.5, 0.5], ["Cu", "1d", 0, 0, 0.5], ["Cu", "2g", 0, 0.5, 0.8698], ["Sn", "1b", 0.5, 0.5, 0], ["Sn", "2g", 0, 0.5, 0.6265]]}}, "notes_on_the_results": {"notes": ["No lower state came from starting with parallel spins. The relaxation ended with a net 0.07 μB in its cell of 10 atoms, which counts as only a trace, so the final run had no spin."]}, "run_times": {"relaxation_and_ground_state": ["The learned potential PET-MAD, first guess at the structure, which DFT may not use (10 atoms): 10 s on 4 vCPUs (AMD EPYC).", "r²SCAN single point, 5 runs (10 atoms): from 11 s (144 k-points, light settings) to 26 s (384 k-points) on 4 vCPUs (AMD EPYC), summing to 1.7 min.", "r²SCAN relaxation, 3 runs (10 atoms, 4 steps): from 16 s (384 k-points) to 31 s (196 k-points, spin-polarised) on 16 vCPUs (AMD EPYC), summing to 76 s.", "r²SCAN single point with band energies (10 atoms, 196 k-points, bands at 121 k-points): 13 s on 16 vCPUs (AMD EPYC).", "r²SCAN single point with density of states (10 atoms, 147 k-points, 1,176-point k-mesh for the density of states): 18 s on 16 vCPUs (AMD EPYC).", "r²SCAN+SOC single point with density of states (10 atoms, 147 k-points, 1,176-point k-mesh for the density of states): 51 s on 16 vCPUs (AMD EPYC).", "Together these used 49 vCPU-minutes."]}}